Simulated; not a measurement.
{"formula": "AcZn2PN4", "space_group": "I-42m", "property": "band gap", "method": {"name": "HSE06, without phonons or spin–orbit coupling, but for the values that name the coupling", "program": "dft", "known_error": "In our tests on 150 semiconductors to which it gave 1 to 4 eV, HSE06 missed the measured gap by 0.3 eV on average, and was up to about 1 eV too narrow in ionic ones."}, "notes": ["The change that spin–orbit coupling makes to the gap is from HSE06 made self-consistent with it.", "Coordinates of k are in the reciprocal axes of the conventional cell."], "values": {"band_gap_eV": 2.69, "gap_type": "indirect", "valence_top_at": "zone-boundary point k = (0.5, 0.5, 0)", "conduction_bottom_at": "Γ", "least_direct_gap_eV": 3.1, "least_direct_gap_at": "Γ", "band_gap_with_spin_orbit_eV": 2.69, "least_direct_gap_with_spin_orbit_eV": 2.8}, "structure": {"cell": {"a": 5.306, "c": 7.093}, "sites": [["Zn", "4d", 0, 0.5, 0.25], ["Ac", "2a", 0, 0, 0], ["P", "2b", 0, 0, 0.5], ["N", "8i", 0.1811, 0.1811, 0.3646]], "relaxed_in": "r²SCAN", "starting_structure": "a calculated one from the Alexandria database"}, "ground_state": {"method": "r²SCAN", "program": "dft", "energy_above_hull_meV_per_atom": 0, "band_gap_eV": 1.84, "band_gap_with_spin_orbit_eV": 1.84, "magnetic_order": "none"}, "run_times": {"this_property": ["HSE06 single point with band energies, 2 runs (8 atoms): 6 s (75 k-points, bands at 1 k-point) and 20 s (5×5×5 k-mesh, bands at 4 k-points) on 16 vCPUs (AMD EPYC).", "HSE06+SOC single point with band energies (8 atoms, 75 k-points, bands at 1 k-point): 3.6 min on 32 vCPUs (Intel Xeon).", "Together these used 2.0 vCPU-hours."]}}